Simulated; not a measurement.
{"formula": "Pb3V2O8", "space_group": "C2", "property": "Bader charges", "method": {"name": "r²SCAN, with Bader's analysis of the density", "program": "our DFT code", "known_error": "In our tests on over 100 crystals, our DFT code's and VASP's mean charges of an element differed by 0.01 e in the median, and by about 0.3 e at most, in perchlorates, where our DFT code's match a calculation with all the electrons."}, "notes": ["Sites are numbered by element in the order of the structure's list, and are given only where an element's atoms differ by 0.05 e or more.", "A Bader charge is not an oxidation state: in a salt it's usually smaller, and in an alloy it also counts how the atoms share the space.", "Our own script averages the atoms' charges, and gives any maximum of the density on a bond between two like atoms of a non-metal or metalloid to those atoms.", "The values leave out spin–orbit coupling.", "The remaining notes are on the crystal's structure and ground state.", "In our tests on thirteen oxides of pentavalent V, the gap in r²SCAN was from 13% narrower than the measured one to 30% wider, and more often wider.", "With spin–orbit coupling a gap in r²SCAN is usually too narrow, so it needn't be nearer the real one than the gap without."], "structure": {"cell": {"a": 9.405, "b": 6.298, "c": 7.483, "beta": 116.19}, "sites": [["Pb", "2a", 0, 0, 0], ["Pb", "4c", 0.2244, 0.946, 0.6187], ["V", "4c", 0.0937, 0.5054, 0.7982], ["O", "4c", 0.026, 0.2868, 0.2933], ["O", "4c", 0.0381, 0.7097, 0.2335], ["O", "4c", 0.2045, 0.5603, 0.6733], ["O", "4c", 0.2249, 0.4579, 0.0392]], "relaxed_in": "r²SCAN", "starting_structure": "a calculated one from the Materials Project"}, "values": {"mean_charges_e": {"Pb": 1.48, "V": 2.23, "O": -1.11}, "charges_of_unlike_sites_e": {"Pb1": 1.52, "Pb2": 1.46}, "mean_basin_volumes_Å3": {"Pb": 21.6, "V": 7.4, "O": 14.9}}, "ground_state": {"method": "r²SCAN", "program": "our DFT code", "energy_above_hull_meV_per_atom": 0, "magnetic_order": "none"}, "run_times": {"this_property": ["Our DFT code, r²SCAN single point with Bader charges (13 atoms, 192 k-points): 38 s on 4 vCPUs (AMD EPYC)."]}}